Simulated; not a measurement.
{"formula": "LaTiO3", "space_group": "Pnma", "property": "a calculation that gave no result", "of": {"calculation": "a core-hole calculation", "settings": {"element": "La", "functional": "r2scan+u"}}, "method": {"name": "a core-hole calculation in r²SCAN+U, for the crystal as relaxed in r²SCAN+U (U = 1.4 eV on Ti)", "program": "dft"}, "notes": ["The remaining notes are on the crystal's structure and ground state.", "r²SCAN+U can choose the wrong magnetic order, or give one to a crystal that really has none.", "A U can give moments to a compound with one d electron that really has none, as it does the metal SrVO₃, and VO₂, whose ions really pair."], "caution": "The crystal's structure or ground state is in some doubt; see the notes after the results.", "structure": {"cell": {"a": 5.637, "b": 7.963, "c": 5.621}, "sites": [["La", "4c", 0.0517, 0.25, 0.4922], ["Ti", "4a", 0, 0, 0], ["O", "4c", 0.4907, 0.25, 0.585], ["O", "8d", 0.1999, 0.5424, 0.7093]], "relaxed_in": "r²SCAN+U (U = 1.4 eV on Ti)", "starting_structure": "a measured one from the Crystallography Open Database"}, "ground_state": {"method": "r²SCAN+U", "program": "dft", "energy_above_hull_meV_per_atom": 0, "magnetic_order": "antiferromagnetic"}, "notes_on_the_results": {"notes": ["The electrons did not reach self-consistency.", "The remaining notes are on the crystal's structure and ground state.", "The lowest calculated mixture of competing phases rests on the fitted energy of Ti, with which that metal's compounds are usually off by 0.1 eV for each of its atoms, and seldom by over 0.3. Alloys and other metal-rich compounds of Ti are left out in r²SCAN+U, and one of them might lower the mixture."]}, "run_times": {"this_calculation": ["r²SCAN+U single point (20 atoms, 32 k-points, spin-polarised): 17 s on 4 vCPUs (AMD EPYC).", "PBEsol+U DFPT permittivity and Born charges with their ground state (20 atoms, 150 k-points, 600-point k-mesh for the field's response in a reduced basis, spin-polarised): 6.3 min on 32 vCPUs (AMD EPYC).", "pydefect, image-charge correction: 1 s on 4 vCPUs (Intel Xeon).", "r²SCAN+U ΔSCF core-level binding energy from a ground state and a core-hole run, with its SCF unconverged (80 atoms, 2×2×2 k-mesh, spin-polarised): 10 min on 16 vCPUs (AMD EPYC).", "Together these used 6.1 vCPU-hours."]}}